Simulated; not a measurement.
{"formula": "VS", "space_group": "Cmcm", "property": "Bader charges", "method": {"name": "r²SCAN, with Bader's analysis of the density", "program": "our DFT code", "known_error": "In our tests on over 100 crystals, our DFT code's and VASP's mean charges of an element differed by 0.01 e in the median, and by about 0.3 e at most, in perchlorates, where our DFT code's match a calculation with all the electrons."}, "notes": ["A Bader charge is not an oxidation state: in a salt it's usually smaller, and in an alloy it also counts how the atoms share the space.", "Our own script averages the atoms' charges, and gives any maximum of the density on a bond between two like atoms of a non-metal or metalloid to those atoms.", "The remaining notes are on the crystal's structure and ground state.", "The crystal's structure is within 0.1 Å of space group P6_3/mmc.", "r²SCAN can choose the wrong magnetic order, or give one to a crystal that really has none."], "caution": "The crystal's structure or ground state is in some doubt; see the notes after the results.", "values": {"mean_charges_e": {"V": 1.3, "S": -1.3}, "mean_basin_volumes_Å3": {"V": 10.5, "S": 20.8}}, "structure": {"cell": {"a": 3.483, "b": 6.154, "c": 5.848}, "sites": [["V", "4a", 0, 0, 0], ["S", "4c", 0, 0.3296, 0.25]], "relaxed_in": "r²SCAN", "starting_structure": "a measured one from the Crystallography Open Database"}, "ground_state": {"method": "r²SCAN", "program": "our DFT code", "energy_above_hull_meV_per_atom": 0, "magnetic_order": "antiferromagnetic"}, "notes_on_the_results": {"notes": ["The remaining notes are on the crystal's structure and ground state.", "Its volume ends 11% larger than in the measured structure from which it began, which is beyond the usual error.", "The crystal's relaxation began in space group Pnma with 8 atoms in the primitive cell, and ended within 0.03 Å of the higher symmetry of space group Cmcm.", "In its magnetic order, a distortion shifts atoms by up to 0.09 Å, which is averaged out in the structure that is given.", "Without a U, the gap in r²SCAN of a compound with moments on an open d shell can be several times too narrow."]}, "run_times": {"this_property": ["Our DFT code, r²SCAN single point with Bader charges (16 atoms, 160 k-points, spin-polarised): 9 s on 16 vCPUs (AMD EPYC)."]}}